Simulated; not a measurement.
{"formula": "BaSr(SO4)2", "space_group": "P-3m1", "property": "lattice thermal conductivity", "of": {"temperature_K": 300}, "method": {"name": "harmonic phonons by finite displacements in r²SCAN", "program": "Our DFT code for the forces and phonopy 4.13 for the interpolation, with our own scripts for the force constants and sums", "known_error": "In our tests of r²SCAN, 11 of 136 crystals with a measured structure had an imaginary mode, and in 7 crystals whose lowest mode was at 20i to 73i cm⁻¹, VASP's lay within 9 cm⁻¹ of it."}, "notes": ["The remaining notes are on the crystal's structure and ground state.", "The gap in r²SCAN is typically 20 to 30% too narrow, by our tests."], "caution": "Some of these results are doubtful; see the notes after them.", "structure": {"cell": {"a": 5.41, "c": 8.032}, "sites": [["Ba", "1a", 0, 0, 0], ["Sr", "1b", 0, 0, 0.5], ["S", "2d", "1/3", "2/3", 0.2185], ["O", "2d", "1/3", "2/3", 0.035], ["O", "6i", 0.1845, 0.8155, 0.2806]], "relaxed_in": "r²SCAN", "starting_structure": "a calculated one from the Alexandria database"}, "values": {"conductivity_W_per_m_K": null}, "ground_state": {"method": "r²SCAN", "program": "our DFT code", "energy_above_hull_meV_per_atom": 62, "magnetic_order": "none"}, "notes_on_the_results": {"notes": ["No conductivity was calculated, since the Boltzmann equation needs every phonon to be real.", "There are imaginary modes at 4 of the 4 wavevectors that were calculated. The lowest calculated mode is 31i cm⁻¹ at Γ. It has 100% of its kinetic energy on O, and moves the atoms mostly perpendicular to c. O moves furthest. So the crystal would distort at 0 K, unless zero-point motion prevents it. Heat can make such a structure stable, which harmonic phonons can't show."]}, "run_times": {"this_property": ["Our DFT code, r²SCAN single point, 13 runs (12 atoms, 72 k-points): 11 to 20 s each on 4 vCPUs (AMD EPYC), summing to 3.5 min.", "Our DFT code, r²SCAN single point, 29 runs (24 atoms, 36 k-points): 9 to 12 s each on 16 vCPUs (AMD EPYC), summing to 4.9 min.", "Our DFT code, r²SCAN DFPT permittivity and Born charges with their ground state (12 atoms, 75 k-points, further k-points of its own for the field's response): 10 s on 16 vCPUs (AMD EPYC).", "phonopy, phonon spectrum and thermal properties from given force constants (12 atoms): 4 s on 4 vCPUs (AMD EPYC).", "phonopy, phonon density of states from given force constants (12 atoms): 3 s on 4 vCPUs (AMD EPYC).", "Together these used 95 vCPU-minutes."]}}